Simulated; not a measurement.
{"film": "CuAl2", "face": "θ-CuAl₂(101)", "precursor": "[Cu(iPr-amd)]2", "co_reactants": ["Al(CH3)3", "H2"], "abbreviations": {"HiPr-amd": "N,N'-diisopropylacetamidine, C8H18N2", "iPr-amd": "N,N'-diisopropylacetamidinate, C8H17N2"}, "about": "A calculated cycle of thermal atomic layer deposition (ALD), in growth on one face of the film itself, so it says nothing of nucleation on another material. Its values are calculated, and use a measurement only where they say so. The precursor and the process may never have been tried, and volatility wasn't calculated. * marks an adsorbed species, (g) a gas and (s) a solid. Formulas show which atoms are joined, and no multiple bonds.", "caveat": "In rev-vdW-DF2's tests of this slab with Cl, CO and an adatom, a finer k-mesh than the energies' moved an energy of adsorption by up to 0.03 eV (2.5%), a wider cell (where the site was the same) by 0.01 eV (1.1%), and more held layers by 0.11 eV (10.4%), where the percentages are of those energies' mean size. By rev-vdW-DF2's static energies this ending would take up more Al even at the film's Al-poor limit, so a lone fragment here binds to a face that would probably be partly covered. The film is taken to be this form of the crystal, though it may grow in another, or be amorphous.", "series": ["Thermal ALD on θ-CuAl₂(101) with Al(CH3)3 and then H2, in which the metal's precursor changes", "Thermal ALD on θ-CuAl₂(101) from [Cu(iPr-amd)]2, in which the co-reactant changes", "Thermal ALD from [Cu(iPr-amd)]2 and Al(CH3)3 and then H2, in which the film or its face changes"], "conditions": "[Cu(iPr-amd)]2 at 10 Pa for 2 s, then Al(CH3)3 at 100 Pa for 10 s, then H2 at 100 Pa for 10 s, each followed by 5 s in vacuum. Single Cu(iPr-amd) units are in equilibrium with larger molecules, which are taken to land as such units with no barrier. Single Al(CH3)3 units are in equilibrium with larger molecules, which are taken to land as such units with no barrier.", "method": {"slab": "The slab was cut from the crystal at rev-vdW-DF2's lattice (a = 6.044, c = 4.870 Å), and is 6.3 Å thick, with its lowest 42% of atoms held and Al and Cu outermost. In rev-vdW-DF2 its surface energy is 20% above that of the lowest face that was tried, (001), at chemical potentials midway between those of the film's equilibria with its two neighbouring solids.", "dft": "Plane-wave PAW DFT in our DFT code. Each adsorbed fragment and each step was calculated alone on a slab about 11 to 14 Å wide. Learned potentials proposed poses and paths, and rev-vdW-DF2 gave the structures and the adsorbates' harmonic vibrations. r²SCAN+rVV10, optB88-vdW and RPBE are single points on those. optB88-vdW is close kin to rev-vdW-DF2, so their agreement shows little. RPBE has no dispersion, and can leave a molecule unbound on those structures, which acts as a false barrier to its landing, so its kinetics means little for bulky precursors.", "network": "The steps were listed by rule: the loss of each ligand, the scissions of small fragments, chosen transfers of H and of ligands, and the ways to volatile products. A step outside that list may be faster. A metal complex or silane that any of our cycles doses is taken only in the pose in which it lands, even where a step makes it on the face. Some have a form that is lower by 0.2 to about 2 eV, so such a step can be far too slow. A larger ligand breaks down only by the one or two routes that a rough search with the learned potential PET-MAD found easiest, and takes H in one order. That choice matters: for one Ru precursor, adding other cycles' carbon fragments cut the growth 7 to 600 times, and the precursor's own deposition thousands of times. The co-reactant by itself runs on all this cycle's steps, which depend on the precursor's ligands, so its own deposit, and whether growth counts as self-limited, can differ greatly between cycles on one face.", "rates": "Harmonic transition-state theory, on the adsorbates' own modes less a saddle's lowest, with those under 50 cm⁻¹ raised to that, and ideal gases with their full entropy. There's no tunnelling, and equivalent paths count once. Diffusion and a molecule's landing in its adsorbed state are assumed to have no barrier. An atom joins or leaves a solid, with no barrier, as a bare adatom. On a flat face a lone one usually lies well above the solid, so the last ligand may leave more easily at a real step or island. A metal atom can also do so with one of the face's O, as at a kink, and in a further run with one halogen. Either can give etching, which may or may not be real. Where DFT's layers of a compound film's own elements, or of Al or Zn, gather into islands, atoms also pass straight between those and the solids, which can speed etching as well as growth, though a step's values are a lone adatom's. Other atoms first have to leave theirs.", "simulation": "Our own mean-field rate equations, with 15 sites a nm² and nothing fitted to measurements, ran from the clean face for up to 100 cycles. Residues can go on building up for thousands, so even a growth that isn't marked as still changing may later fall, or stop. By-products never return, one with a metal, Si or B but no C or H leaves no faster than its vapour pressure in that functional allows (where it isn't also a reactant, and the calculated solids and 100 Pa of O2 can make it up; RPBE's is often many powers of ten above the others', and can give false etching), and the face keeps its structure. In a cycle, residues stay on top and block the face, and a solid that their chemical potentials favour is only noted. The precursor was also run by itself, on the steps that all its cycles on this face share, and once more with its metal's carbides, nitrides, oxides and phosphides free to grow and one atomic layer of the film within reach. Any carbon of its own can also become graphite, with no barrier, in a third such run, and in no other. In those three its own O, and its N except on a nitride, are crowded as its other fragments are. No other solid has a surface of its own, so the model can miss the growth of an oxide that ends a real window. The cycles ended sooner only where they repeated exactly, or were very slow to integrate. Any others are marked as still changing if their deposit varied by over 5% plus 0.005 atoms a nm² in the last 30, unless they swing. A swing's mean can depend on the time steps. The metal and each calculated compound of the film's two elements can grow, with no barrier to nucleation or to mixing, though a bare metal atom reaches a compound only through its pure solid, and one atomic layer of the earlier film can react in each cycle, or in the whole of a reactant's run by itself. Many windows rest on that depth. Bare foreign adatoms that are under 1e-20 a site name no solid, unless the face also holds islands of them, or bare carbon chains.", "crowding": "A fragment's binding weakens as in DFT's layers of it, or of one with the same two or more atoms other than H, and steeply beyond the densest, which a small cell can make too sharp for a large ligand. Any other, and NH3, is raised by the layer's spreading pressure times its van der Waals footprint, and if it's volatile by at most its binding. Any attraction in DFT's layers is left out, unless single atoms gather into islands. A gas with a calculated vapour pressure counts as volatile above 1e-4 Pa, a sharp switch that can itself start or stop the growth. Only this cycle's own layers lend their curves, so another cycle on this face may crowd the same fragment differently. A molecule that may lie on top of the layer takes almost no room, so one that evaporates slowly can pile up past a layer. A metal complex's saddle is raised as its reactants are, and any other by the mean of its two sides. There are no hydrogen bonds between unlike species, so NH3 and H2O are hindered too much. In 5678 of our rev-vdW-DF2 calculations of a fragment or a saddle in a layer of another, made after this rule was chosen, the mean rise was 0.52 eV, and 0.80 eV by this rule, whose mean error was 0.50 eV (77% of the rises' mean size). 40% of those layers were of O, CO, Cl or F, and 75% on pure metals. A full layer can jam, since a step's products need their whole size in it, which can give a false lack of growth. Growth can be very sensitive to those sizes: making one residue 7% smaller cut one cycle's a hundredfold, and giving fragments that differ only in H their own sizes, in place of one, moved some onsets by over 200 K, in several functionals alike. The model also assumes that H crowds only H, that bare metal atoms crowd only each other, that a co-reactant's own O, N, halogen, Si, B, Al or Zn species crowd only each other (but for O beside a halide or oxide precursor), and that all the rest crowd each other. In DFT's layers those groups do crowd each other. The assumption stands in for a real layer's defects and for reactions on top of it, so the groups' amounts can add up to more than a real face holds. One further run has a single group. Where a layer was calculated in two cells, and its lone fragment binds more strongly in the wider one than in the narrower, that gain is left out, as is any smaller repulsion."}, "checks_against_measurements": ["This model missed our pass mark against published processes (70% of each outcome right, and temperatures within 50 K, better than guessing their median and 75% in order). So did an earlier version, whose cases guided its changes. It ran at its own doses, on flat faces, and is fitted to no case, but wasn't built blind to any. Growth counted, self-limited or not, at any temperature that the paper tried, unless one foreign solid stayed favoured. The figures are rev-vdW-DF2's. Its new cases are too few for a pass. Of 6 processes that grew the metal, it grew it in 3, but all of those are just old cases with one more dose. In 6 that grew an oxide or a nitride, it grew no metal, but nothing else either. For 7 precursors, its temperatures of decomposition were a mean 219 K from the published ones (42% of the absolute temperature; +162 K with its sign), or 120 K (23%; +40 K) if their carbon can become graphite, against 85 K for guessing their median. Many of the published ones are only upper bounds, and one is disputed. On the old cases, which are no test of the changes, it grew the metal in 19 of the 24 that did (RPBE in 4, and rev-vdW-DF2 in 2 if every adsorbate crowds every other), and wrongly in 3 of the 11 that didn't. It was off by 78 K (16%; +58 K) in 18 lowest reported temperatures of growth, against 47 K for guessing, and by 267 K (50%; +255 K) in 8 of decomposition, or 126 K (24%; +37 K) with graphite, against 86 K. Temperatures outside 50 to 650 °C count as those ends, and without graphite 9 of the 15 precursors didn't decompose below 650 °C. Most of the processes that grew the metal burn the ligands of Ru, Rh or Ir, and none confirms the model's growth from a chloride, or of a silicide or an aluminide.", "The model also missed our pass mark on published processes for Co, Cu, Ni, Pt, W and four nitrides, with no silicide or aluminide among them. They were listed beforehand, but the model was then changed after runs on closely related cycles, and a few weren't calculated. In rev-vdW-DF2 it grew the metal in 13 of 15 that did (7 if every adsorbate crowds every other, and 4 in RPBE), though two of those were only a Cu precursor's own decomposition. The count stayed at 13 until more of nitrogen's steps were added, which made it 14, but that came after these results had been seen, so the gain is no test. It grew the metal in just 2 of 12 more that had been set aside as poorer tests. It grew a conducting nitride in 2 of 10 that did, and only from 450 °C. Of 28 that gave an oxide, another nitride or nothing, it wrongly grew the conductor in 11 (4 with that crowding), and nothing in 14. With O₂ or O₃ as the only co-reactant, all 12 processes of Co, Cu, Ni and W really gave oxides, but it gave the metal in 7. It was off by a mean 122 K (23% of the absolute temperature; +89 K with its sign) in 11 lowest reported temperatures of growth, most of all on the nitrides, against 79 K for guessing their median. In 11 temperatures of decomposition, many only bounds and none on Cu or Ni, it was off by 264 K (51%; +264 K), or 135 K (26%; +84 K) with graphite, against 66 K. Those figures count as 650 °C the 2 that didn't grow below that, and the 7 that didn't decompose (1 with graphite).", "Against the tabulated enthalpies of 26 whole reactions of 12 precursors (halides, carbonyls and RuO₄), for each molecule of precursor, the mean absolute error was 1.57 eV (47% of the mean size) in rev-vdW-DF2, 1.59 (47%) in r²SCAN+rVV10, 1.94 (57%) in optB88-vdW and 1.76 (52%) in RPBE. Every one was too far uphill in every method, so the methods' spread doesn't show this error. VASP repeated three of them in all but RPBE, and was a further 0.05 to 0.36 eV uphill (2% to 13% of the error). In rev-vdW-DF2, 93 differences between them of over 0.3 eV (5.1 on average) were 15% off, and 95% had the right sign. So rev-vdW-DF2 missed our pass mark (0.5 eV and 15%). For 3 that burn two precursors' ligands, the mean absolute error was 5.53 eV (8.9% of the mean size) in rev-vdW-DF2, 4.46 (7.1%) in r²SCAN+rVV10, 5.67 (9.1%) in optB88-vdW and 4.88 (7.8%) in RPBE. So rev-vdW-DF2 missed our pass mark (the same).", "Against 15 barriers of small molecules on Ru, Rh, Ir and NiAl, derived from measurements (three are those of functionals that match molecular beams, one of them RPBE), the mean absolute error was 0.41 eV (46% of the mean size) in rev-vdW-DF2, 0.50 (55%) in r²SCAN+rVV10, 0.35 (39%) in optB88-vdW and 0.16 (18%) in RPBE. On average rev-vdW-DF2 put the 7 from the gas 0.56 eV (77%) too low, the 5 splittings on the surface 0.29 eV (31%) too low and the 3 recombinations 0.28 eV (22%) too high. In rev-vdW-DF2, 29 differences between them of over 0.2 eV (0.87 on average) were 58% off, and 86% had the right sign. So rev-vdW-DF2 missed our pass mark (0.2 eV and 25%, with differences under 50% off and 85% right in sign). RPBE met it. Trends between faces are barely tested. No measured case had a halogen, a precursor or a large ligand, or was on Mo or a silicide.", "Against 9 binding energies of H, O and small molecules on Ru, Rh and Ir, derived from measurements, the mean absolute error was 0.33 eV (29% of the mean size) in rev-vdW-DF2, 0.49 (43%) in r²SCAN+rVV10, 0.33 (29%) in optB88-vdW and 0.29 (25%) in RPBE. In rev-vdW-DF2, all of them were too strong. RPBE's error is mostly that of NH₃ and two alkanes, which it binds too weakly or not at all. In rev-vdW-DF2, 7 differences between them of over 0.2 eV (0.61 on average) were 25% off, and 100% had the right sign. So rev-vdW-DF2 missed our pass mark (0.2 eV and 25%, with differences under 50% off and 85% right in sign). Trends between faces are barely tested. No measured case had a halogen, a precursor or a large ligand, or was on Mo or a compound."], "this_network": {"fragments": 88, "steps": {"with a saddle": 126, "with no saddle on their lowest proposed path": 1}, "layers": 15}, "how_steps_are_given": "Each functional's list is the reaction energy and the barrier (electronic, in eV), and log10 of the rate constant per second at 200, 300 and 400 °C. All are for the bare face, and count from reactants that lie apart, so crowding changes them. A rate is the constant times each reactant's coverage, and a landing's is for one site at its dose's pressure. The bonds and the prefactor are rev-vdW-DF2's, and the prefactor goes with the electronic barrier at 300 °C. The lists of fastest steps rank only scissions, chosen transfers and desorption, and not additions or most other reverse steps, which may be faster.", "cycle": {"simulation": "rev-vdW-DF2's at 250 °C", "outcome": "self-limited growth, off the film's composition, with solid AlN favoured", "its last cycle's balance for each Cu atom, to two figures, without traces but with side reactions, which an endless supply of gas can make huge": "0.5 [Cu(iPr-amd)]2(g) + 2.1 Al(CH3)3(g) → 0.024 Cu9Al4(s) + 0.26 Cu3Al(s) + 0.91 Al(iPr-amd)(CH3)2(g) + 0.059 AlH2(iPr-amd)(g) + 0.76 AlH(CH3)2(g) + 1.2 C2H4(g) + 0.053 C2H2(g) + 0.96 H2(g) + 0.25 CH3(g)", "route": "One closed route along that cycle's net flows, for one unit of Cu3Al. Others run beside it, so its net reaction needn't be the balance. On balance this route takes up no H2.", "net": {"reaction": "3/2 [Cu(iPr-amd)]2(g) + 4 Al(CH3)3(g) → Cu3Al(s) + 3 Al(iPr-amd)(CH3)2(g) + 3 C2H4(g) + 3 H2(g)", "electronic energy, and free energy at 200, 300 and 400 °C with each gas at 1 bar, in eV": {"rev-vdW-DF2": [-3.84, -5.86, -6.19, -6.53], "r²SCAN+rVV10": [-4.02, -6.03, -6.37, -6.7], "optB88-vdW": [-3.68, -5.69, -6.03, -6.36], "RPBE": [-3.37, -5.38, -5.72, -6.05]}, "agreement": "The functionals agree on the sign at 300 °C, where they differ by up to 0.65 eV, or 11% of its mean size.", "by_other_methods": {"about": "Enthalpy at 298 K, partly from measurement. The gases and the solid's free atoms are in each method, in Gaussians, with rev-vdW-DF2's vibrations. The atoms condense by their elements' measured enthalpies of sublimation (CRC Handbook, 2000), and a compound forms from its elements in rev-vdW-DF2. It has no spin–orbit coupling, whose lowering of a heavy atom would put deposition further downhill. No rate or simulation uses it. Against the tabulated enthalpies of 12 reductions of gaseous halides and oxides by H₂, the mean absolute error was 0.46 eV (20% of the mean size) in ωB97M-V, 0.55 (23%) in ωB97M(2) and 0.35 (15%) in CCSD(T). So ωB97M-V missed our pass mark (0.5 eV and 15%). On the 26 reactions by which the slabs' methods were checked, the mean absolute error was 0.72 eV (21% of the mean size) in ωB97M-V, 0.85 (25%) in ωB97M(2) and 0.32 (9.4%) in CCSD(T). On the 3 that burn ligands, the mean absolute error was 1.68 eV (2.7% of the mean size) in ωB97M-V, 1.68 (2.7%) in ωB97M(2) and 0.32 (2.1%) in CCSD(T) (on the 1 that gave a value). No scored case had Rh or Ir.", "enthalpy_at_25_°C_eV": {"ωB97M-V": -3.82, "ωB97M(2)": -2.75}}}, "doses": [{"dose": "[Cu(iPr-amd)]2", "sum": "3 Cu3Al(s) + 3/2 [Cu(iPr-amd)]2(g) → 12 Cu(s) + 3 Al(iPr-amd)*", "steps": [{"step": "[Cu(iPr-amd)]2(g) → 2 Cu(iPr-amd)*", "times": "3/2", "rev-vdW-DF2": [-4.53, 0.0, 3.6, 3.6, 3.5], "r²SCAN+rVV10": [-5.35, 0.0, 3.6, 3.6, 3.5], "optB88-vdW": [-4.58, 0.0, 3.6, 3.6, 3.5], "RPBE": [-1.78, 0.0, 3.6, 3.6, 3.5]}, {"step": "Cu(iPr-amd)* → Cu* + iPr-amd*", "times": "3", "rev-vdW-DF2": [0.0, 0.48, 7.9, 8.7, 9.3], "r²SCAN+rVV10": [0.11, 0.61, 6.4, 7.5, 8.3], "optB88-vdW": [-0.03, 0.42, 8.5, 9.2, 9.7], "RPBE": [-0.07, 0.43, 8.4, 9.1, 9.7], "bonds_at_the_saddle": "Cu–N 2.70 Å", "log10_prefactor": 12.9}, {"step": "Cu* → Cu(s)", "times": "3", "reaction_energy_eV": {"rev-vdW-DF2": 0.0, "r²SCAN+rVV10": 0.02, "optB88-vdW": -0.02, "RPBE": 0.13}}, {"step": "Cu3Al(s) → 3 Cu(s) + Al*", "times": "3", "reaction_energy_eV": {"rev-vdW-DF2": 0.78, "r²SCAN+rVV10": 0.77, "optB88-vdW": 0.75, "RPBE": 0.78}}, {"step": "Al* + iPr-amd* → Al(iPr-amd)*", "times": "3", "rev-vdW-DF2": [-0.13, 0.44, 7.5, 8.3, 8.9], "r²SCAN+rVV10": [-0.01, 0.7, 4.7, 6.1, 7.0], "optB88-vdW": [-0.17, 0.36, 8.3, 9.0, 9.5], "RPBE": [-0.71, 0.12, 10.9, 11.2, 11.3], "bonds_at_the_saddle": "Al–N 2.78 Å", "log10_prefactor": 12.2}]}, {"dose": "Al(CH3)3", "sum": "12 Cu(s) + 3 Al(iPr-amd)* + 4 Al(CH3)3(g) → 4 Cu3Al(s) + 3 Al(iPr-amd)(CH3)2(g) + 3 C2H4(g) + 3 H2(g)", "steps": [{"step": "Al(CH3)3(g) → Al(CH3)3*", "times": "4", "rev-vdW-DF2": [-0.87, 0.0, 5.0, 4.9, 4.9], "r²SCAN+rVV10": [-1.08, 0.0, 5.0, 4.9, 4.9], "optB88-vdW": [-0.9, 0.0, 5.0, 4.9, 4.9], "RPBE": [-0.03, 0.0, 0.4, 0.5, 0.7]}, {"step": "Al(CH3)3* → Al(CH3)2* + CH3*, with no saddle by assumption", "times": "4", "note": "Many starts of Al(CH3)3* fell apart as they relaxed on the learned potential PET-MAD, so the simulation lets it split and rejoin with no saddle, beside any path that has one. DFT didn't test that.", "reaction_energy_eV": {"rev-vdW-DF2": -0.31, "r²SCAN+rVV10": -0.38, "optB88-vdW": -0.32, "RPBE": -0.43}}, {"step": "Al(CH3)2* → Al(CH3)* + CH3*", "times": "4", "rev-vdW-DF2": [-0.08, 0.5, 6.3, 7.2, 7.9], "r²SCAN+rVV10": [-0.24, 0.32, 8.2, 8.8, 9.2], "optB88-vdW": [0.03, 0.57, 5.5, 6.6, 7.3], "RPBE": [-0.09, 0.63, 5.0, 6.1, 6.9], "bonds_at_the_saddle": "Al–C 2.56 Å", "log10_prefactor": 11.6}, {"step": "Al(CH3)* → Al* + CH3*", "times": "4", "rev-vdW-DF2": [0.08, 0.76, 3.6, 5.0, 6.0], "r²SCAN+rVV10": [-0.01, 0.9, 2.2, 3.8, 5.0], "optB88-vdW": [0.08, 0.76, 3.7, 5.0, 6.0], "RPBE": [0.22, 0.94, 1.7, 3.4, 4.6], "bonds_at_the_saddle": "Al–C 2.40 Å", "log10_prefactor": 11.7}, {"step": "Al(iPr-amd)* + CH3* → Al(iPr-amd)(CH3)*", "times": "3", "rev-vdW-DF2": [-0.34, 0.28, 9.4, 9.9, 10.2], "r²SCAN+rVV10": [-0.41, 0.15, 10.7, 11.0, 11.2], "optB88-vdW": [-0.4, 0.24, 9.7, 10.2, 10.5], "RPBE": [0.17, 0.34, 8.7, 9.3, 9.8], "bonds_at_the_saddle": "Al–C 2.53 Å", "log10_prefactor": 12.3}, {"step": "Al(iPr-amd)(CH3)* + CH3* → Al(iPr-amd)(CH3)2*", "times": "3", "note": "Its lowest proposed path had no saddle. Any further barrier is the height of a pose on that path over the lowest one.", "rev-vdW-DF2": [0.48, 0.78, 3.5, 5.1, 6.2], "r²SCAN+rVV10": [0.75, 0.92, 2.0, 3.9, 5.2], "optB88-vdW": [0.41, 0.75, 3.9, 5.4, 6.5], "RPBE": [0.67, 0.81, 3.2, 4.9, 6.0], "log10_prefactor": 12.0}, {"step": "Al(iPr-amd)(CH3)2* → Al(iPr-amd)(CH3)2(g)", "times": "3", "rev-vdW-DF2": [0.99, 0.99, 10.3, 12.0, 13.1], "r²SCAN+rVV10": [1.15, 1.15, 8.7, 10.6, 12.0], "optB88-vdW": [1.15, 1.15, 8.7, 10.7, 12.0], "RPBE": [-1.0, 0.0, 13.0, 13.1, 13.1], "log10_prefactor": 20.7}, {"step": "CH3* → CH2* + H*", "times": "6", "rev-vdW-DF2": [0.57, 1.35, -0.9, 1.4, 3.0], "r²SCAN+rVV10": [0.5, 1.33, -0.6, 1.6, 3.2], "optB88-vdW": [0.6, 1.42, -1.6, 0.8, 2.5], "RPBE": [0.72, 1.47, -2.1, 0.4, 2.2], "bonds_at_the_saddle": "C–H 1.92 Å", "log10_prefactor": 13.3}, {"step": "2 CH2* → C2H4*", "times": "3", "rev-vdW-DF2": [-0.33, 0.53, 6.7, 7.7, 8.5], "r²SCAN+rVV10": [-0.13, 0.47, 7.4, 8.3, 9.0], "optB88-vdW": [-0.36, 0.57, 6.3, 7.4, 8.2], "RPBE": [-0.41, 0.47, 7.4, 8.3, 9.0], "bonds_at_the_saddle": "C–C 2.29 Å", "log10_prefactor": 12.4}, {"step": "C2H4* → C2H4(g)", "times": "3", "rev-vdW-DF2": [0.51, 0.51, 11.4, 12.2, 12.8], "r²SCAN+rVV10": [0.61, 0.61, 10.3, 11.4, 12.1], "optB88-vdW": [0.55, 0.55, 10.9, 11.8, 12.5], "RPBE": [-0.09, 0.0, 13.0, 13.1, 13.1], "log10_prefactor": 16.7}, {"step": "3 Cu(s) + Al* → Cu3Al(s)", "times": "4", "reaction_energy_eV": {"rev-vdW-DF2": -0.78, "r²SCAN+rVV10": -0.77, "optB88-vdW": -0.75, "RPBE": -0.78}}, {"step": "2 H* → H2*", "times": "3", "rev-vdW-DF2": [0.45, 1.13, 1.8, 3.9, 5.4], "r²SCAN+rVV10": [0.78, 1.2, 1.1, 3.3, 4.8], "optB88-vdW": [0.41, 1.2, 1.1, 3.3, 4.9], "RPBE": [0.34, 1.17, 1.5, 3.6, 5.1], "bonds_at_the_saddle": "H–H 1.23 Å", "log10_prefactor": 13.9}, {"step": "H2* → H2(g)", "times": "3", "rev-vdW-DF2": [0.04, 0.04, 11.5, 11.4, 11.4], "r²SCAN+rVV10": [0.04, 0.04, 11.6, 11.5, 11.4], "optB88-vdW": [0.06, 0.06, 11.4, 11.3, 11.3], "RPBE": [-0.01, 0.0, 12.1, 11.9, 11.7], "log10_prefactor": 11.8}]}]}, "competing_reactions": {"fastest_steps_of_each_reactant_and_ligand": {"Cu(iPr-amd)*": [{"step": "Cu(iPr-amd)* → Cu* + iPr-amd*", "values": "as above"}, {"step": "Cu(iPr-amd)* → Cu(CH3CH(CH3)NC(CH3)NC(CH3)CH3)* + H*", "rev-vdW-DF2": [0.5, 1.51, 0.2, 2.7, 4.4], "r²SCAN+rVV10": [0.61, 1.49, 0.4, 2.8, 4.5], "optB88-vdW": [0.46, 1.53, 0.0, 2.5, 4.2], "RPBE": [0.53, 1.47, 0.6, 3.0, 4.7], "bonds_at_the_saddle": "C–H 1.96 Å", "log10_prefactor": 15.9}, {"step": "Cu(iPr-amd)* + H* → Cu* + HiPr-amd*", "rev-vdW-DF2": [0.39, 1.39, -0.9, 1.6, 3.4], "r²SCAN+rVV10": [0.53, 1.62, -3.4, -0.4, 1.7], "optB88-vdW": [0.41, 1.45, -1.5, 1.1, 3.0], "RPBE": [-0.12, 1.25, 0.6, 2.9, 4.5], "bonds_at_the_saddle": "Cu–N 2.15 Å, N–H 1.46 Å", "log10_prefactor": 13.9}, {"step": "Cu(iPr-amd)* → Cu(iPr-amd)(g)", "rev-vdW-DF2": [4.47, 4.47, -26.4, -18.3, -12.6], "r²SCAN+rVV10": [5.14, 5.14, -33.5, -24.2, -17.7], "optB88-vdW": [4.53, 4.53, -27.0, -18.8, -13.1], "RPBE": [2.66, 2.66, -7.1, -2.4, 0.9], "log10_prefactor": 21.0}], "Al(CH3)3*": [{"step": "Al(CH3)3* → Al(CH3)2* + CH3*", "rev-vdW-DF2": [-0.31, 0.02, 12.6, 12.6, 12.7], "r²SCAN+rVV10": [-0.38, 0.01, 12.7, 12.7, 12.7], "optB88-vdW": [-0.32, 0.01, 12.7, 12.7, 12.7], "RPBE": [-0.43, 0.01, 12.7, 12.7, 12.7], "bonds_at_the_saddle": "Al–C 2.79 Å", "log10_prefactor": 12.8}, {"step": "Al(CH3)3* → Al(CH3)3(g)", "rev-vdW-DF2": [0.87, 0.87, 8.7, 10.1, 11.1], "r²SCAN+rVV10": [1.08, 1.08, 6.4, 8.3, 9.5], "optB88-vdW": [0.9, 0.9, 8.4, 9.9, 10.9], "RPBE": [0.03, 0.03, 13.0, 13.1, 13.1], "log10_prefactor": 17.8}], "H2*": [{"step": "H2* → H2(g)", "values": "as above"}, {"step": "H2* → 2 H*", "rev-vdW-DF2": [-0.45, 0.68, 3.5, 4.6, 5.3], "r²SCAN+rVV10": [-0.78, 0.42, 6.2, 6.8, 7.3], "optB88-vdW": [-0.41, 0.79, 2.3, 3.6, 4.5], "RPBE": [-0.34, 0.83, 2.0, 3.3, 4.3], "bonds_at_the_saddle": "H–H 1.23 Å", "log10_prefactor": 10.6}], "iPr-amd*": [{"step": "iPr-amd* → CH3CH(CH3)NCCH3* + CH3CH(CH3)N*", "rev-vdW-DF2": [-0.44, 1.16, 0.2, 2.2, 3.6], "r²SCAN+rVV10": [-0.49, 1.37, -2.0, 0.4, 2.1], "optB88-vdW": [-0.53, 1.12, 0.7, 2.6, 4.0], "RPBE": [-0.49, 1.25, -0.8, 1.4, 2.9], "bonds_at_the_saddle": "C–N 1.93 Å", "log10_prefactor": 12.4}, {"step": "iPr-amd* → CH3CH(CH3)NC(CH3)NC(CH3)CH3* + H*", "rev-vdW-DF2": [0.27, 1.4, -0.4, 1.8, 3.5], "r²SCAN+rVV10": [0.09, 1.29, 0.7, 2.8, 4.3], "optB88-vdW": [0.29, 1.43, -0.7, 1.7, 3.3], "RPBE": [0.47, 1.51, -1.6, 0.9, 2.7], "bonds_at_the_saddle": "C–H 2.22 Å", "log10_prefactor": 14.2}, {"step": "iPr-amd* → CH3CH(CH3)NC(CH3)N* + CH3CHCH3*", "rev-vdW-DF2": [-0.43, 1.65, -2.8, 0.2, 2.2], "r²SCAN+rVV10": [-0.65, 1.75, -3.8, -0.7, 1.5], "optB88-vdW": [-0.5, 1.52, -1.4, 1.3, 3.2], "RPBE": [-0.63, 1.5, -1.1, 1.5, 3.4], "bonds_at_the_saddle": "N–C 2.51 Å", "log10_prefactor": 14.7}], "CH3*": [{"step": "CH3* → CH2* + H*", "values": "as above"}, {"step": "CH3* → CH3(g)", "rev-vdW-DF2": [2.19, 2.19, -6.5, -2.7, 0.0], "r²SCAN+rVV10": [2.18, 2.18, -6.4, -2.6, 0.1], "optB88-vdW": [2.18, 2.18, -6.4, -2.6, 0.0], "RPBE": [1.79, 1.79, -2.3, 0.8, 2.9], "log10_prefactor": 16.6}]}, "the_precursor_alone": {"about": "One dose and purge of the precursor on the clean face at 400 °C, in rev-vdW-DF2's simulation.", "gases_given_off_less_taken_up_per_nm2": {"CH3CH(CH3)NC(CH3)NC(CH3)CH3(g)": 20, "[Cu(iPr-amd)]2(g)": -18, "H2(g)": 16, "HiPr-amd(g)": 10, "CH3CH(CH3)NCHCH3(g)": 6.7, "CH3CCH(g)": 4.5, "HCN(g)": 1.3}, "left_on_each_nm2": {"Cu*": 6.5, "N*": 6.1, "CHCC*": 1.6, "C*": 0.95}, "one_of_its_routes": "2/5 CuAl2(s) + [Cu(iPr-amd)]2(g) → 4/5 Cu3Al(s) + HiPr-amd(g) + CH3CH(CH3)NC(CH3)NC(CH3)CH3(g)", "steps": [{"step": "[Cu(iPr-amd)]2(g) → 2 Cu(iPr-amd)*", "values": "as above"}, {"step": "Cu(iPr-amd)* → Cu* + iPr-amd*", "times": "2", "values": "as above"}, {"step": "iPr-amd* → CH3CH(CH3)NC(CH3)NC(CH3)CH3* + H*", "values": "as above"}, {"step": "iPr-amd* + H* → HiPr-amd*", "rev-vdW-DF2": [0.39, 1.16, 0.6, 2.7, 4.2], "r²SCAN+rVV10": [0.42, 1.39, -1.9, 0.7, 2.5], "optB88-vdW": [0.44, 1.18, 0.3, 2.5, 4.0], "RPBE": [-0.06, 0.99, 2.4, 4.2, 5.5], "bonds_at_the_saddle": "N–H 1.42 Å", "log10_prefactor": 12.9}, {"step": "HiPr-amd* → HiPr-amd(g)", "rev-vdW-DF2": [1.44, 1.44, 4.6, 7.0, 8.7], "r²SCAN+rVV10": [1.71, 1.71, 1.6, 4.6, 6.6], "optB88-vdW": [1.53, 1.53, 3.5, 6.2, 8.0], "RPBE": [0.2, 0.2, 13.0, 13.1, 13.1], "log10_prefactor": 19.7}, {"step": "CH3CH(CH3)NC(CH3)NC(CH3)CH3* → CH3CH(CH3)NC(CH3)NC(CH3)CH3(g)", "rev-vdW-DF2": [2.26, 2.26, -3.1, 1.0, 3.8], "r²SCAN+rVV10": [2.57, 2.57, -6.4, -1.7, 1.5], "optB88-vdW": [2.37, 2.37, -4.2, 0.1, 3.0], "RPBE": [0.4, 0.4, 13.0, 13.1, 13.1], "log10_prefactor": 20.9}, {"step": "Cu* → Cu(s)", "times": "2", "values": "as above"}, {"step": "3/5 CuAl2(s) → 1/5 Cu3Al(s) + Al*", "times": "2/3", "reaction_energy_eV": {"rev-vdW-DF2": 0.17, "r²SCAN+rVV10": 0.07, "optB88-vdW": 0.18, "RPBE": 0.17}}, {"step": "3 Cu(s) + Al* → Cu3Al(s)", "times": "2/3", "values": "as above"}]}, "by_thermodynamics": {"about": "Each reactant's most favourable overall reaction by itself or with the film, whatever its rate, among the calculated solids and this network's gases, by rev-vdW-DF2's free energy at 300 °C.", "[Cu(iPr-amd)]2": {"reaction": "82/3 CuAl2(s) + [Cu(iPr-amd)]2(g) → 16/3 Al4C3(s) + 88/3 CuAl(s) + 4 AlN(s) + 17 H2(g)", "electronic energy, and free energy at 200, 300 and 400 °C with each gas at 1 bar, in eV": {"rev-vdW-DF2": [-14.04, -25.14, -26.61, -28.1], "r²SCAN+rVV10": [-17.19, -28.29, -29.75, -31.24], "optB88-vdW": [-18.0, -29.1, -30.56, -32.05], "RPBE": [-6.79, -17.88, -19.35, -20.84]}, "agreement": "The functionals agree on the sign at 300 °C, where they differ by up to 11.21 eV, or 42% of its mean size."}, "Al(CH3)3": {"reaction": "3 CuAl2(s) + Al(CH3)3(g) → Al4C3(s) + 3 CuAl(s) + 9/2 H2(g)", "electronic energy, and free energy at 200, 300 and 400 °C with each gas at 1 bar, in eV": {"rev-vdW-DF2": [-0.13, -2.18, -2.44, -2.7], "r²SCAN+rVV10": [-0.29, -2.34, -2.6, -2.87], "optB88-vdW": [-0.52, -2.57, -2.83, -3.1], "RPBE": [1.31, -0.74, -1.0, -1.27]}, "agreement": "The functionals agree on the sign at 300 °C, where they differ by up to 1.83 eV, or 83% of its mean size."}, "H2": "none"}, "decomposition_in_the_gas": {"method": "Single points in Gaussian bases in our DFT code, on PBE0-D3(BJ) structures, for the single steps that a search with the learned potential OrbMol-v2 found likeliest. Saddles have transition-state theory's rates, and bonds that break without one a ceiling, from rejoining at every collision. The rates are for 10 Pa of the vapour in 100 Pa of N2, and are forward ones alone, so less is lost where the products rejoin. Surfaces, chains and routes of several steps aren't counted, and can be far faster. Against 5 measured rates of silanes' and aluminium alkyls' eliminations at high pressure, the rates were off by a mean factor of 18.1 in ωB97M-V, 19.8 in PBE0-D3(BJ) and 86.0 in r²SCAN-D4. As free-energy barriers, in ωB97M-V, 8 differences between them of over 0.2 eV (0.68 on average) were 29% off, and 100% had the right sign. So ωB97M-V missed our pass mark (tenfold, with differences under 50% off and 85% right in sign). No transition metal's rate was checked, nor the slowing at low pressure. These rates aren't in the simulation.", "[Cu(iPr-amd)]2": {"fastest_at_400_°C": "Cu(iPr-amd) → CuH + CH3CH(CH3)NC(CH3)NC(CH3)CH3", "doubts": ["These are the rates of the route through single Cu(iPr-amd) alone, and neither the vapour's rate nor a ceiling on it: at 300 °C it's mostly oligomers, which may decompose far faster by themselves."], "log10 of the calculated channels' forward rate per second at 200, 300 and 400 °C": {"ωB97M-V": [-9.6, -4.2, -0.9], "PBE0-D3(BJ)": [-11.1, -5.0, -1.5], "r²SCAN-D4": [-12.3, -6.6, -3.1], "ωB97M(2)": [-13.4, -6.9, -2.8]}, "notes_on_the_results": {"doubts": ["The splitting of Cu2(iPr-amd)2 isn't counted as decomposition. In ωB97M-V, under 0.1% of the formula units in 10 Pa are single Cu(iPr-amd) at 100 °C, and under 0.1% at 400 °C. The total lacks their reactions with each other, and the oligomers' own channels."]}}, "Al(CH3)3": {"fastest_at_400_°C": "Al(CH3)3 → Al(CH3)2 + CH3", "log10 of a ceiling on the calculated channels' forward rate per second at 200, 300 and 400 °C": {"ωB97M-V": [-21.6, -14.8, -9.9], "PBE0-D3(BJ)": [-18.9, -12.6, -8.1], "r²SCAN-D4": [-17.6, -11.4, -7.1], "ωB97M(2)": [-21.1, -14.3, -9.6], "CCSD(T)": [-20.3, -13.7, -9.0]}}, "H2": {"fastest_at_400_°C": "H2 → 2 H", "log10 of a ceiling on the calculated channels' forward rate per second at 200, 300 and 400 °C": {"ωB97M-V": [-39.8, -31.6, -25.8], "PBE0-D3(BJ)": [-38.0, -30.1, -24.5], "r²SCAN-D4": [-39.4, -31.3, -25.6], "ωB97M(2)": [-39.8, -31.6, -25.8], "CCSD(T)": [-40.2, -31.9, -26.1]}}}}, "simulated_growth": {"about": "Simulated every 25 °C. Growth is the metal's atoms a nm² in the last cycle, and counts from 0.15. It's unlimited, as in chemical vapour deposition, if it's over 30 or if a dose of the precursor by itself still deposits over a quarter as much after 200 to 1,900 s of it, on the shared steps, which lack any traps or routes that this cycle's add. That deposit may then still be changing, by tenfold or more. What one reactant deposits otherwise is named at about that share, and etching is a net loss of the metal. Such rates assume an endless supply of gas. Self-limited growth needn't be saturated, since the cycle may clear the residues that stop a reactant by itself. A window is where growth is self-limited, the metal's share of the deposit is within 9 at.% of the film's, the precursor doesn't go on depositing with its residues, and no foreign solid is named. One is named only if it's favoured at the end of every dose (in unlimited growth, of the precursor's), among the elements and the incomplete set of compounds, nearly all binary, that were calculated. The face also has to hold over one atom a nm² of each of its foreign elements, even if only in whole ligands, so a solid may be favoured within a window too. Of several, the one that gains most for each of its atoms is named, though another may be more stable. Where the cycles swing, and no solid passes that test in all of them, one that passes it in over half of them is named. Wherever growth passed those tests as self-limited, up to five cycles were also run with the precursor's dose 100 times as long, and likewise with that of any co-reactant with Al or Zn. The precursor's part of a deposit is its metal, and that co-reactant's is all the rest. Unless that part was then under 4.5 atoms a nm², or under 7.5 times the usual growth, whole runs followed with the dose 10 and 100 times as long, and one that swings gives its mean. A rise from one length to the next is steep if each usual dose's length adds over 0.15 atoms a nm², and over a quarter of the usual growth. Growth doesn't count as self-limited where that part passes 45 atoms a nm² (80 for the precursor on a metal, with a co-reactant of Si or B, or with one of Al or Zn where the precursor alone deposits under 0.15) with or after a steep rise, even if it then levels off. Where the hundredfold dose gave under 45, but over 13.5 and over 22.5 times the usual growth, a dose 1,000 times as long was run too, which counts only if its own rise is steep. All those runs start from the clean face, which a longer dose can poison sooner, so a rise can be missed. The amounts are given up to 400 °C, and not for the further runs. All four functionals put every checked deposition from a halide, a carbonyl or RuO4 too far uphill, by about half of its enthalpy's mean size, so a lack of growth, or etching, may be false even where they agree.", "doubt": "Any metal from the precursor by itself grows at this compound face's rates, though it would soon cover the face, so such growth may be false. As the precursor lands, a ligand already lets go of much of its hold on the metal, so its binding includes that, and its first barriers aren't those of the whole molecule. Whether a search finds such a form is partly chance, and can make similar precursors' binding differ by over 2 eV. The precursor's carbon has no sink in the model's main runs, so any that stays shuts the face, and limits the growth by assumption. A lack of deposition by the precursor alone, or a window's upper end, is therefore no sign that it's stable. In the other limit, if its carbon can also become graphite with no barrier, which may be too easy, the precursor alone first goes on depositing at 400 °C in rev-vdW-DF2. Only bare C atoms and chains become graphite, so any other fragments can jam the face, and delay that by over 100 K. Growth counts as self-limited at 275 °C in RPBE, though it's unlimited at a lower temperature. Only thresholds tell the two apart, so it may still rise in step with the dose. In rev-vdW-DF2 at 300 to 325 and 400 °C a dose converts or removes nearly all of the main solid in the one layer within reach, so with a deeper reach it might go on. Near or below the simulated amounts of Cu*, C* and N*, DFT's layers rebuild the face or react, so their saturation is unsure, and a real face may go on reacting.", "rev-vdW-DF2": {"outcomes": {"50 to 75 °C": "no growth of CuAl2, with solid C favoured", "100 to 125 °C": "self-limited growth, off the film's composition, with solid C favoured", "150 to 175 °C": "no growth of CuAl2, with solid C favoured", "200 to 225 °C": "self-limited growth, off the film's composition, with solid C favoured", "250 to 275 °C": "self-limited growth, off the film's composition, with solid AlN favoured", "300 to 325 °C": "self-limited growth, off the film's composition, with solid AlN favoured; a dose converts or removes nearly all of the main solid within reach, so the amounts may depend on that assumed depth", "350 °C": "unlimited growth, off the film's composition, with solid C favoured", "375 °C": "unlimited growth, off the film's composition, with solid C favoured; the co-reactant by itself, from the clean face, goes on depositing its own metal", "400 °C": "unlimited growth, off the film's composition, with solid C favoured; a dose converts or removes nearly all of the main solid within reach, so the amounts may depend on that assumed depth; the co-reactant by itself, from the clean face, goes on depositing its own metal", "425 °C": "unlimited growth, off the film's composition, with solid C favoured", "450 to 575 °C": "unlimited growth, with solid C favoured", "600 to 650 °C": "unlimited growth, off the film's composition, with solid C favoured; the co-reactant by itself, from the clean face, goes on depositing its own metal"}, "°C": [100, 150, 200, 250, 300, 350, 400], "Cu in a cycle": [0.28, 0.054, 0.22, 2.0, 2.3, 2.4, 7.7], "Al in a cycle": [0, 0, 0, 0.73, 0.93, 1.1, 7.4], "Cu from the precursor alone, with no sink for its carbon": [0.013, 0.0077, 0.006, 0.03, 0.029, 0.73, 6.1], "Cu from the precursor alone, if its residues can form solids, and its carbon graphite, with no barrier": [0.013, 0.0077, 0.0075, 0.043, 0.029, 0.0089, 0.15], "atoms from Al(CH3)3 alone, in one dose after a long exposure of the clean face": [0, 0, -0.027, 0, 0.025, 0.36, 3.6], "still_changing_in_the_last_cycle": "125 to 225 °C", "earlier_cycles_that_did_grow_where_the_last_doesn't,_if_ten_or_more": {"50 °C": 14, "75 °C": 12, "150 °C": 43, "175 °C": 32}, "C left in broken ligands by its first dose": [0.39, 4.0, 13, 12, 5.1, 4.9, 5.9], "at_75_°C_where_the_cycles_give_no_growth": {"left_on_each_nm2": {"CH3*": 7.0, "Cu*": 6.5, "H*": 1.3}, "most_limiting_step": "CH3* → CH2* + H*, in the dose and purge of Al(CH3)3. Its barrier on the bare face is 1.35 eV. Made ten times faster both ways, it raises the growth a few cycles later from 0.032 to 0.2, the most of 10 tried that pile up no residue. Over the last 20 of 200 more cycles the mean growth is 0.2 with that haste, and 0.032 without."}}, "r²SCAN+rVV10": {"outcomes": {"50 to 75 °C": "no growth of CuAl2, with solid C favoured", "100 to 125 °C": "self-limited growth, off the film's composition, with solid C favoured", "150 °C": "growth, off the film's composition, with solid AlN favoured; the co-reactant by itself, from the clean face, goes on depositing its own metal", "175 to 275 °C": "growth, off the film's composition, with solid AlN favoured; a dose converts or removes nearly all of the main solid within reach, so the amounts may depend on that assumed depth; the co-reactant by itself, from the clean face, goes on depositing its own metal", "300 to 400 °C": "unlimited growth, off the film's composition, with solid C favoured; a dose converts or removes nearly all of the main solid within reach, so the amounts may depend on that assumed depth; the co-reactant by itself, from the clean face, goes on depositing its own metal", "425 to 500 °C": "unlimited growth, off the film's composition; a dose converts or removes nearly all of the main solid within reach, so the amounts may depend on that assumed depth; the co-reactant by itself, from the clean face, goes on depositing its own metal", "525 °C": "unlimited growth, off the film's composition; the co-reactant by itself, from the clean face, goes on depositing its own metal", "550 to 600 °C": "unlimited growth, off the film's composition", "625 to 650 °C": "unlimited growth, off the film's composition, with solid C favoured"}, "°C": [100, 150, 200, 250, 300, 350, 400], "Cu in a cycle": [0.89, 0.51, 2.6, 5.7, 150, 4600, 11000], "Al in a cycle": [0, 0.19, 1.2, 2.8, 75, 3600, 4100], "Cu from the precursor alone, with no sink for its carbon": [0.015, 0.024, 0.059, 0, 0.0075, 37, 250], "Cu from the precursor alone, if its residues can form solids, and its carbon graphite, with no barrier": [0.015, 0.024, 0.059, 0, 0.97, 0.19, 2.5], "atoms from Al(CH3)3 alone, in one dose after a long exposure of the clean face": [0, 0.35, 7.9, 96, 700, 3800, 15000], "still_changing_in_the_last_cycle": "150 to 200 °C", "earlier_cycles_that_did_grow_where_the_last_doesn't,_if_ten_or_more": {"50 °C": 20, "75 °C": 28}, "C left in broken ligands by its first dose": [0, 6.9, 14, 9.1, 5.1, 4.4, 0.82], "at_75_°C_where_the_cycles_give_no_growth": {"left_on_each_nm2": {"CH3*": 7.8, "Cu*": 6.5, "H*": 4.3}, "most_limiting_step": "CH3* → CH2* + H*, in the dose and purge of Al(CH3)3. Its barrier on the bare face is 1.33 eV. Made ten times faster both ways, it raises the growth a few cycles later from 0.15 to 0.45, the most of 9 tried that pile up no residue. Over the last 20 of 200 more cycles the mean growth is 0.48 with that haste, and 0.15 without."}}, "optB88-vdW": {"outcomes": {"50 to 225 °C": "no growth of CuAl2, with solid C favoured", "250 °C": "self-limited growth, off the film's composition, with solid C favoured", "275 to 300 °C": "self-limited growth, off the film's composition, with solid AlN favoured", "325 °C": "self-limited growth, off the film's composition, with solid AlN favoured; a dose converts or removes nearly all of the main solid within reach, so the amounts may depend on that assumed depth", "350 to 375 °C": "self-limited growth, off the film's composition, with solid AlN favoured", "400 °C": "growth, off the film's composition, with solid AlN favoured; a dose converts or removes nearly all of the main solid within reach, so the amounts may depend on that assumed depth; the deposit rises steeply with a longer dose of Al(CH3)3, to several layers", "425 °C": "unlimited growth, off the film's composition, with solid C favoured", "450 °C": "unlimited growth, with solid C favoured", "475 to 650 °C": "unlimited growth, off the film's composition, with solid C favoured"}, "°C": [100, 150, 200, 250, 300, 350, 400], "Cu in a cycle": [0.045, 0.044, 0.077, 0.4, 2.0, 2.8, 7.7], "Al in a cycle": [0, 0, 0, 0.01, 0.77, 1.3, 7.1], "Cu from the precursor alone, with no sink for its carbon": [0.0083, 0, 0.023, 0.02, 0.03, 0.23, 1.9], "Cu from the precursor alone, if its residues can form solids, and its carbon graphite, with no barrier": [0.0083, 0, 0.024, 0.021, 0.027, 0, 0.022], "atoms from Al(CH3)3 alone, in one dose after a long exposure of the clean face": [0, 0, -0.035, 0, 0.014, 0.28, 0], "atoms a nm² in a cycle with longer doses of Al(CH3)3": {"350 °C": {"times as long": [1, 10, 100], "Cu": [2.8, 3.2, 3.8], "Al": [1.3, 3.7, 26]}, "375 °C": {"times as long": [1, 10, 100], "Cu": [4.5, 5.5, 7.4], "Al": [2.6, 11, 90]}, "400 °C": {"times as long": [1, 10, 100], "Cu": [7.7, 8.8, 13], "Al": [7.1, 30, 280]}}, "still_changing_in_the_last_cycle": "125 and 175 °C", "earlier_cycles_that_did_grow_where_the_last_doesn't,_if_ten_or_more": {"50 °C": 12, "75 °C": 12, "100 °C": 14, "125 °C": 85, "150 °C": 16, "175 °C": 24, "200 °C": 44, "225 °C": 19}, "where_the_layer_swings_from_cycle_to_cycle_so_that_the_last_ones'_mean_is_given": "300 °C", "C left in broken ligands by its first dose": [0.2, 7.2, 7.8, 3.7, 0.48, 0.92, 1.2], "at_225_°C_where_the_cycles_give_no_growth": {"left_on_each_nm2": {"N*": 9.8, "Cu*": 6.5, "CHCHC*": 0.23, "NH*": 0.16}, "most_limiting_step": "CH3* → CH3(g), in the dose and purge of Al(CH3)3. Its barrier on the bare face is 2.18 eV. Made ten times faster both ways, it raises the growth a few cycles later from 0.12 to 0.68, the most of 13 tried that pile up no residue. Over the last 20 of 200 more cycles the mean growth is 0.69 with that haste, and 0.12 without."}}, "RPBE": {"outcomes": {"50 to 150 °C": "no growth of CuAl2, with solid C favoured", "175 to 200 °C": "self-limited growth, off the film's composition, with solid C favoured", "225 to 250 °C": "unlimited growth, off the film's composition, with solid C favoured", "275 °C": "self-limited growth, off the film's composition, with solid C favoured", "300 °C": "growth, off the film's composition, with solid C favoured; the co-reactant by itself, from the clean face, goes on depositing its own metal", "325 °C": "growth, off the film's composition, with solid AlN favoured; the co-reactant by itself, from the clean face, goes on depositing its own metal", "350 °C": "growth, with solid AlN favoured; the co-reactant by itself, from the clean face, goes on depositing its own metal", "375 to 400 °C": "growth, off the film's composition, with solid AlN favoured; the co-reactant by itself, from the clean face, goes on depositing its own metal", "425 to 450 °C": "the cycles deposit an excess of the co-reactant's metal, off the film's composition, with solid AlN favoured; a dose converts or removes nearly all of the main solid within reach, so the amounts may depend on that assumed depth; the co-reactant by itself, from the clean face, goes on depositing its own metal", "475 °C": "the cycles deposit an excess of the co-reactant's metal, off the film's composition; a dose converts or removes nearly all of the main solid within reach, so the amounts may depend on that assumed depth; the co-reactant by itself, from the clean face, goes on depositing its own metal", "500 to 550 °C": "unlimited growth, off the film's composition, with solid AlN favoured; a dose converts or removes nearly all of the main solid within reach, so the amounts may depend on that assumed depth; the co-reactant by itself, from the clean face, goes on depositing its own metal", "575 °C": "unlimited growth, off the film's composition, with solid AlN favoured; the co-reactant by itself, from the clean face, goes on depositing its own metal", "600 °C": "unlimited growth, with solid AlN favoured; the co-reactant by itself, from the clean face, goes on depositing its own metal", "625 to 650 °C": "unlimited growth, off the film's composition, with solid AlN favoured; the co-reactant by itself, from the clean face, goes on depositing its own metal"}, "°C": [100, 150, 200, 250, 300, 350, 400], "Cu in a cycle": [0.0073, 0.09, 0.41, 0.18, 1.1, 1.6, 7.2], "Al in a cycle": [0, 0, 0.066, 0.082, 0.59, 3.4, 25], "Cu from the precursor alone, with no sink for its carbon": [0, 0.016, 0.024, 0.17, 0.029, 0.038, 0.12], "Cu from the precursor alone, if its residues can form solids, and its carbon graphite, with no barrier": [0, 0.016, 0.024, 0.17, 0.027, 0.029, 0.026], "atoms from Al(CH3)3 alone, in one dose after a long exposure of the clean face": [0, 0, 0, 0.0051, 0.29, 3.4, 24], "atoms a nm² in a cycle with longer doses of [Cu(iPr-amd)]2": {"200 °C, where a longer dose's amounts are still changing": {"times as long": [1, 10, 100], "Cu": [0.41, 0.49, 1.2], "Al": [0.066, 0, 0]}, "275 °C, where a longer dose's amounts are still changing": {"times as long": [1, 10, 100], "Cu": [0.43, 0.56, 0.87], "Al": [0.2, 0.26, 0.4]}}, "atoms a nm² in a cycle with longer doses of Al(CH3)3": {"275 °C": {"times as long": [1, 10, 100], "Cu": [0.43, 1.3, 0.022], "Al": [0.2, 1.3, 6.3]}}, "still_changing_in_the_last_cycle": "75 to 100 and 150 to 250 °C", "earlier_cycles_that_did_grow_where_the_last_doesn't,_if_ten_or_more": {"50 °C": 19, "75 °C": 21, "100 °C": 57, "125 °C": 35, "150 °C": 61}, "C left in broken ligands by its first dose": [0.032, 0.87, 5.2, 13, 8.6, 3.0, 0.096], "at_150_°C_where_the_cycles_give_no_growth": {"left_on_each_nm2": {"Cu*": 6.5, "CH3*": 1.6, "CH3C(CH3)N*": 1.2, "CH3CH(CH3)NC(CH3)N*": 0.3}, "most_limiting_step": "Cu(iPr-amd)* → Cu(CH3CH(CH3)NC(CH3)NC(CH3)CH3)* + H*, in the dose and purge of [Cu(iPr-amd)]2. Its barrier on the bare face is 1.47 eV. Made ten times faster both ways, it raises the growth a few cycles later from 0.088 to 0.2, the most of 8 tried that pile up no residue. Over the last 20 of 200 more cycles the mean growth is 0.15 with that haste, and 0.079 without."}}, "rev-vdW-DF2, if every adsorbate crowds every other": {"50 to 250 °C": "no growth of CuAl2, with solid C favoured", "275 to 325 °C": "no growth of CuAl2, with solid AlN favoured", "350 °C": "no growth of CuAl2, with solid C favoured", "375 °C": "self-limited growth, off the film's composition, with solid C favoured; a dose converts or removes nearly all of the main solid within reach, so the amounts may depend on that assumed depth", "400 °C": "self-limited growth, off the film's composition, with solid C favoured", "425 °C": "unlimited growth, off the film's composition, with solid C favoured; a dose converts or removes nearly all of the main solid within reach, so the amounts may depend on that assumed depth", "450 to 475 °C": "unlimited growth, off the film's composition, with solid C favoured", "500 °C": "unlimited growth, with solid C favoured; a dose converts or removes nearly all of the main solid within reach, so the amounts may depend on that assumed depth", "525 to 550 °C": "unlimited growth, off the film's composition, with solid AlN favoured; a dose converts or removes nearly all of the main solid within reach, so the amounts may depend on that assumed depth", "575 to 600 °C": "unlimited growth, off the film's composition, with solid AlN favoured", "625 to 650 °C": "unlimited growth; the co-reactant by itself, from the clean face, goes on depositing its own metal"}}, "one_simulated_cycle": {"about": "Cycle 100 of rev-vdW-DF2's simulation at 250 °C, on each nm². Only the largest amounts are given.", "doses": [{"dose": "[Cu(iPr-amd)]2", "gases_given_off_less_taken_up": {"[Cu(iPr-amd)]2(g)": -1.0, "AlH2(iPr-amd)(g)": 0.12, "CH3CH(CH3)NC(CH3)NC(CH3)CH3(g)": 0.055}, "left_after_its_purge": {"N*": 10, "Cu*": 6.5, "Al(iPr-amd)*": 1.9, "CH2C(CH)N*": 0.12, "CHCHC*": 0.067}, "change_in_solids": {"Cu(s)": 7.3, "Cu3Al(s)": -1.2, "Cu9Al4(s)": -0.2}}, {"dose": "Al(CH3)3", "gases_given_off_less_taken_up": {"Al(CH3)3(g)": -4.3, "C2H4(g)": 2.5, "H2(g)": 2.0, "Al(iPr-amd)(CH3)2(g)": 1.9, "AlH(CH3)2(g)": 1.6, "CH3(g)": 0.52, "C2H2(g)": 0.1}, "left_after_its_purge": {"N*": 10, "Cu*": 6.4, "NH*": 0.14, "CHCHC*": 0.11, "CH3C(CH)N*": 0.087}, "change_in_solids": {"Cu(s)": -7.3, "Cu3Al(s)": 1.7, "Cu9Al4(s)": 0.26}}, {"dose": "H2", "gases_given_off_less_taken_up": {"H2(g)": -0.046, "CH3CHCH2(g)": 0.029, "CH3CCH(g)": 0.012, "C2H4(g)": 0.011, "C2H2(g)": 0.0087}, "left_after_its_purge": {"N*": 10, "Cu*": 6.4, "NH*": 0.075, "CHCHC*": 0.067, "CH2C(CH)N*": 0.055, "CH3C(CH)N*": 0.054}, "change_in_solids": {}}]}, "simulated_window_up_to_400_°C": {"rev-vdW-DF2": "none", "r²SCAN+rVV10": "none", "optB88-vdW": "none", "RPBE": "none", "agreement": "No functional has one.", "rev-vdW-DF2, if every adsorbate crowds every other": "none", "self-limited growth, without the window's other conditions": {"rev-vdW-DF2": "100 to 125 and 200 to 325 °C", "r²SCAN+rVV10": "100 to 125 °C", "optB88-vdW": "250 to 375 °C", "RPBE": "175 to 200 and 275 °C"}}}